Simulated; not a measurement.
{"formula": "Sc3Ni7B2", "space_group": "R-3m", "property": "plasma frequency and Fermi velocity", "method": {"name": "r²SCAN", "program": "The DFT code and BoltzTraP2 26.3.1", "known_error": "In our tests on 28 metals, its plasma frequencies missed the measured ones by 13% in the median and were mostly too high, most of all in the magnets Fe and FeSn, at 1.7 and 2.6 times the measured."}, "notes": ["BoltzTraP2 interpolated the bands from 512 irreducible k-points. The sums over the Fermi surface are at 300 K, without spin–orbit coupling. The plasma frequency is Drude's, unscreened. All electrons are taken to have one mean free path λ, which isn't calculated. Correlations that make electrons heavier are left out."], "caution": "The crystal's structure or ground state is in some doubt; see the notes after the results.", "values": {"plasma_frequency_eV": 3.32, "rms_fermi_velocity_1e5_m_per_s": 2.83, "resistivity_times_mean_free_path_1e-16_ohm_m2": 13.6, "lowest_plasma_frequency_eV": 3.03, "highest_plasma_frequency_eV": 3.84, "resistivity_times_mean_free_path_along_best_axis_1e-16_ohm_m2": 10.8, "resistivity_times_mean_free_path_along_worst_axis_1e-16_ohm_m2": 15.6}, "structure": {"cell": {"a": 4.894, "c": 20.687}, "sites": [["Sc", "3a", 0, 0, 0], ["Sc", "6c", 0, 0, 0.1437], ["Ni", "3b", 0, 0, 0.5], ["Ni", "18h", 0.1661, 0.8339, 0.4025], ["B", "6c", 0, 0, 0.3328]], "relaxed_in": "r²SCAN", "starting_structure": "a calculated one from the Alexandria database"}, "ground_state": {"method": "r²SCAN", "program": "dft", "energy_above_hull_meV_per_atom": 7, "magnetic_order": "none"}, "notes_on_the_results": {"notes": ["The plasma frequency is 3.03 eV in the ab plane and 3.84 along c, with a root mean square of 3.32. On their own k-mesh, these sums have 0.63 states per eV and atom at the Fermi level.", "The resistivity times λ is 15.6 × 10⁻¹⁶ Ω m² in the ab plane and 10.8 along c, with a harmonic mean of 13.6.", "The remaining notes are on the crystal's structure and ground state.", "The crystal lies 7 meV per atom above another structure of this formula, one built by analogy with a form of Lu₃Ni₇B₂, in space group P6_3/mmc."]}, "run_times": {"this_property": ["r²SCAN single point with band energies (12 atoms, 320 k-points, bands at 72 k-points): 18 s on 4 vCPUs (AMD EPYC).", "r²SCAN single point with band energies, 4 runs (12 atoms, 320 k-points): from 11 s (bands at 168 k-points) to 29 s (bands at 320 k-points) on 16 vCPUs, summing to 79 s.", "BoltzTraP2, band interpolation and Boltzmann transport, 3 runs (12 atoms, 8 bands): from 3 s (72 irreducible k-points) to 4 s (512 irreducible k-points) on 4 vCPUs (Intel Xeon), summing to 10 s.", "Together these used 23 vCPU-minutes."]}}